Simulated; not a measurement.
{"formula": "KHoW2O8", "space_group": "C2/c", "property": "effective masses", "method": {"name": "r²SCAN without spin–orbit coupling or phonons, as the bare bands' conductivity masses, averaged over each edge's carriers at 300 K", "program": "Our DFT code and BoltzTraP2 26.3.1"}, "notes": ["A carrier's mass is the harmonic mean over directions.", "The distance to the next band is the least at one k-point, among the states within 0.1 eV of the edge.", "Spin–orbit coupling on its heavy atoms can change the masses markedly.", "Real 4f levels, which are left out, can lie within the gap, and then take the place of a band edge.", "Coordinates of k are in the reciprocal axes of the conventional cell.", "The remaining notes are on the crystal's structure and ground state.", "Ho is calculated as trivalent, with its 4f electrons held in the core, so their moment and levels are left out. Its PAW file is pslibrary's, regenerated with an added f projector that was set by agreement with VASP.", "The gap in r²SCAN is usually too narrow, but the 4f levels that are left out, above all Pr's and Tb's, can really lie inside a wide gap, and make the real one narrower still.", "The ground state's values with spin–orbit coupling are our DFT code's without it, plus the changes that VASP finds in r²SCAN, since our DFT code can't add it with our PAW files that hold 4f electrons in the core."], "caution": "Some of these results are doubtful; see the notes after them.", "structure": {"cell": {"a": 10.626, "b": 10.318, "c": 7.532, "beta": 130.8}, "sites": [["K", "4e", 0, 0.2006, 0.25], ["Ho", "4e", 0, 0.7721, 0.25], ["W", "8f", 0.1971, 0.5005, 0.7362], ["O", "8f", 0.0235, 0.3914, 0.9701], ["O", "8f", 0.1252, 0.0816, 0.6883], ["O", "8f", 0.1916, 0.4238, 0.444], ["O", "8f", 0.2248, 0.1579, 0.1243]], "relaxed_in": "r²SCAN", "starting_structure": "a calculated one from the Materials Project"}, "values": {"electron_mass_mₑ": 4.0, "electron_masses_by_direction_mₑ": {"at 3° from [10−1]": 2.3, "at 21° from [101]": 3.6, "along b": 24}, "electron_density_of_states_mass_mₑ": 6.4, "effective_density_of_conduction_states_at_300_K_per_cm3": 4e+20, "conduction_bottom_at": "near k = (0, 0.55, 0)", "distance_to_the_next_conduction_band_eV": 0.14, "hole_mass_mₑ": 5.4, "hole_masses_by_direction_mₑ": {"at 17° from the normal to the ab plane": 3.4, "at 17° from a": 4.5, "along b": 28}, "hole_density_of_states_mass_mₑ": 9.4, "effective_density_of_valence_states_at_300_K_per_cm3": 7.2e+20, "valence_top_at": "zone-boundary point k = (0, 1, 0)", "distance_to_the_next_valence_band_eV": 0.01}, "ground_state": {"method": "r²SCAN", "program": "our DFT code", "energy_above_hull_meV_per_atom": 0, "magnetic_order_without_4f_moments": "none"}, "notes_on_the_results": {"on_the_method": {"known_error": "We have no test on bands as narrow as its electrons' and holes', whose masses depend strongly on the functional, and whose real carriers often hop as small polarons."}}, "run_times": {"this_property": ["Our DFT code, r²SCAN single point with band energies, 5 runs (24 atoms, 3×3×3 k-mesh): from 14 s (bands at 166 k-points) to 32 s (bands at 320 k-points) on 16 vCPUs (AMD EPYC), summing to 1.8 min.", "Our DFT code, r²SCAN single point with band energies (24 atoms, 3×3×3 k-mesh, bands at 1 k-point): 10 s on 4 vCPUs (AMD EPYC).", "BoltzTraP2, band interpolation and Boltzmann transport (24 atoms, 12 bands, 472 irreducible k-points): 10 s on 4 vCPUs (AMD EPYC).", "Together these used 30 vCPU-minutes."]}}